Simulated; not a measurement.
{"formula": "Ca3MgAu6Ge4", "space_group": "Imm2", "property": "orbital make-up of the electronic states", "method": {"name": "r²SCAN, with Löwdin's projections of the states", "program": "our DFT code", "known_error": "In our tests on 61 crystals, our DFT code and VASP agreed within 0.05 eV on a centre and 1 point on a share nine times in ten, but another choice of orbitals often changes a share by 10 to 60% of itself, and typically moves a centre by 0.1 eV, or by 0.3 for an early metal's d and 0.7 for a metal's p."}, "notes": ["Our DFT code projects the states on free atoms' orbitals, made orthogonal by Löwdin's method, and our own script averages over energy, so counts and shares are approximate.", "A shell's centre is the mean energy of the middle 80% of its filled states, over all its element's atoms, and its marks are the means around their 10% and 90% points. Its count includes its share of the bonds, so a formally empty shell has one too.", "Energies are from the Fermi level, and states are counted down to −12 eV, or −17 for Ge 4s and Ge 4p. A shell may have gaps between its marks, so its centre is a mean and needn't be a level. Weight in a distant band can pull a mark far out, and the centre too.", "Densities of states are of both spins, and are converged to about 5%, except beside narrow peaks and in dips. Those at the Fermi level are averaged over about 0.1 eV, so beside a steep edge they take in its tail.", "The rest of the states lies in shells that aren't named, such as most elements' outer s, or in no orbital, as between the atoms. Most metals' empty p shells aren't projected on, so their neighbours' counts and shares take in part of that weight.", "The empty d shell of Ca is projected on for the shares, and not for the counts.", "The d shell of Ca is wide enough to take in part of the neighbours' states, so its weight at the Fermi level can be too high.", "These states are calculated without spin–orbit coupling, which would split Au 5d."], "structure": {"cell": {"a": 4.49, "b": 13.343, "c": 9.347}, "sites": [["Ca", "2a", 0, 0, 0], ["Ca", "4d", 0, 0.2947, -0.0016], ["Mg", "2b", 0, 0.5, 0.1834], ["Au", "2a", 0, 0, 0.5283], ["Au", "2b", 0, 0.5, 0.8456], ["Au", "4d", 0, 0.1246, 0.2668], ["Au", "4d", 0, 0.3476, 0.3719], ["Ge", "4d", 0, 0.1438, 0.7267], ["Ge", "4d", 0, 0.3298, 0.6484]], "relaxed_in": "r²SCAN", "starting_structure": "a calculated one, made by putting other elements into a structure from the Materials Project or the Crystallography Open Database and relaxing it with the learned potential PET-OMat"}, "values": {"filled_shells": {"Au 5d": {"electrons_per_atom": 9.7, "centre_eV": -5.06, "lower_mark_eV": -6.3, "upper_mark_eV": -3.4}, "Ge 4s": {"electrons_per_atom": 1.6, "centre_eV": -8.92, "lower_mark_eV": -11.0, "upper_mark_eV": -2.8}, "Ge 4p": {"electrons_per_atom": 3.4, "centre_eV": -3.42, "lower_mark_eV": -6.9, "upper_mark_eV": -0.8}}, "states_at_the_fermi_level_per_eV_per_atom": 0.22, "mean_states_per_eV_per_atom_in_ranges_from_the_fermi_level": {"−1.5 to 0 eV": 0.32, "−0.3 to 0 eV": 0.21, "0 to 0.3 eV": 0.26, "0 to 1.5 eV": 0.3}, "shares_at_the_fermi_level_percent": {"Ge 4p": 31, "Ca 3d": 20, "Au 5d": 12, "Ge 4s": 5, "the rest": 33}, "states_at_the_fermi_level_per_eV_per_atom_of_its_element": {"Ca 3d": 0.21, "Au 5d": 0.06, "Ge 4s": 0.037, "Ge 4p": 0.24}}, "ground_state": {"method": "r²SCAN", "program": "our DFT code", "energy_above_hull_meV_per_atom": 25, "magnetic_order": "none"}, "notes_on_the_results": {"notes": ["Within 1.5 eV of the Fermi level the density of states, per eV and atom and averaged over about 0.1 eV, is highest (0.42) at −0.80 eV. Within 1.5 eV of the Fermi level it is lowest (0.20) at −0.20 eV."]}, "run_times": {"this_property": ["Our DFT code, r²SCAN single point with density of states, 2 runs (14 atoms, 9×9×9 k-mesh, 16×16×16 k-mesh for the density of states): 5.2 min each on 16 vCPUs (Intel Xeon).", "Of these, the runs added for the analysis of the shells (methods run: r²SCAN) used 83 vCPU-minutes.", "Of these, the runs added for the analysis of the Fermi level (methods run: r²SCAN) used 83 vCPU-minutes.", "A calculation may also rest on runs that weren't added for it."]}}